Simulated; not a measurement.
{"formula": "Sr3NiRh2O9", "space_group": "P-3m1", "property": "electric field gradients and quadrupole couplings", "method": {"name": "r²SCAN+U (U = 2.4 eV on Ni)", "program": "our DFT code", "known_error": "In our tests on 74 crystals, none a known magnet or with a U, 83 quadrupole couplings lay typically 10% from the measured ones, but small ones can be far off, and in four salts with nearly degenerate d orbitals Fe's Mössbauer splittings were mostly 1.6 to 3 times too large."}, "notes": ["The gradients are for atoms at rest. Vzz is the tensor's principal value of largest size. A coupling is the size of eQVzz/h, for the isotope's tabulated quadrupole moment Q (Stone, IAEA, INDC(NDS)-0833, 2021). A site's number counts its element's sites in the structure's order.", "The gradient at Ni is less sure than the known error says. In our repeats of gradients over 0.3 × 10²¹ V/m² that passed our other checks, our DFT code's and VASP's sizes differed by over a quarter at 17 of 48 sites of Ni and 12 of 44 of Ir, against 4% of all others.", "The gradients are those of the magnetic state, whose order, uneven filling of the orbitals or slight distortion can give a site a gradient or an asymmetry that the structure's symmetry forbids. Where it makes a site's atoms differ, the largest is given. An NQR line leaves out the hyperfine field of that order, which would split it.", "The remaining notes are on the crystal's structure and ground state.", "r²SCAN+U can choose the wrong magnetic order, or give one to a crystal that really has none."], "caution": "Some of these results are doubtful; see the notes after them.", "values": {"sites": {"Sr1": {"Vzz_1e21_V_per_m2": -1.78, "asymmetry": 0.0, "isotope": "87Sr", "quadrupole_coupling_size_MHz": 13.1, "highest_NQR_line_MHz": 2.19}, "Sr2": {"Vzz_1e21_V_per_m2": 1.07, "asymmetry": 0.0, "isotope": "87Sr", "quadrupole_coupling_size_MHz": 7.86, "highest_NQR_line_MHz": 1.31}, "Ni": {"Vzz_1e21_V_per_m2": -0.08, "asymmetry": 0.0, "isotope": "61Ni", "quadrupole_coupling_size_MHz": 0.308, "highest_NQR_line_MHz": 0.154}, "Rh": {"Vzz_1e21_V_per_m2": -1.13, "asymmetry": 0.0}, "O1": {"Vzz_1e21_V_per_m2": 11.4, "asymmetry": 0.0, "Vzz_axis": "towards a neighbouring Rh", "isotope": "17O", "quadrupole_coupling_size_MHz": 7.04, "highest_NQR_line_MHz": 2.11}, "O2": {"Vzz_1e21_V_per_m2": 12.4, "asymmetry": 0.0, "Vzz_axis": "along its bonds to Ni and Rh", "isotope": "17O", "quadrupole_coupling_size_MHz": 7.65, "highest_NQR_line_MHz": 2.3}}}, "structure": {"cell": {"a": 5.543, "c": 6.809}, "sites": [["Sr", "1a", 0, 0, 0], ["Sr", "2d", "1/3", "2/3", 0.3421], ["Ni", "1b", 0, 0, 0.5], ["Rh", "2d", "1/3", "2/3", 0.8317], ["O", "3e", 0.5, 0, 0], ["O", "6i", 0.1701, 0.8299, 0.6715]], "relaxed_in": "r²SCAN+U (U = 2.4 eV on Ni)", "starting_structure": "a calculated one from the Alexandria database"}, "ground_state": {"method": "r²SCAN+U", "program": "our DFT code", "energy_above_hull_meV_per_atom": 6, "magnetic_order": "ferromagnetic"}, "notes_on_the_results": {"notes": ["By Löwdin's projections, O1's p orbital along the axis of Vzz holds 1.47 electrons, and the two across it 1.72 each on average; O2's p orbital along the axis of Vzz holds 1.46 electrons, and the two across it 1.74 each on average. These counts move charge from anions to cations, so they compare only between sites with like neighbours, and to about 0.03 electron. In our tests such counts followed large changes of a gradient, but not always those of about 10%.", "At Sr1, Sr2, Ni and Rh, a coarser mesh of k-points may change the gradient by up to a quarter, or by 0.04 × 10²¹ V/m² where it is small.", "The remaining notes are on the crystal's structure and ground state.", "The Rh ions lie on a symmetry axis and, by a rough count from the net moment, may have their d level partly filled, and no run started from a Jahn–Teller distortion that alternates from ion to ion. So r²SCAN+U could have missed a gap that needs such a distortion, or an order of the orbitals or charges.", "The electrons with a U may settle in several states, and this is the lowest that a search found in this cell.", "The crystal comes out as a metal with its U, which suits insulators: a U favours moments, and an order of charges or orbitals that would open a gap can be missed.", "The ground state leaves out spin–orbit coupling, which is strong on Rh, and can change or remove the moments, and with them the order and any gap."]}, "run_times": {"this_property": ["Our DFT code, r²SCAN+U single point with electric field gradients, 2 runs (15 atoms, spin-polarised): 26 s (486 k-points) and 61 s (1,152 k-points) on 16 vCPUs (AMD EPYC).", "Our DFT code, r²SCAN+U single point (15 atoms, 1,152 k-points, spin-polarised): 51 s on 16 vCPUs (AMD EPYC).", "Together these used 37 vCPU-minutes."]}}